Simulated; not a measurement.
{"formula": "TiGe", "space_group": "Pnma", "property": "electron–phonon coupling and superconductivity", "method": {"name": "Harmonic phonons and their coupling to the electrons by linear response in r²SCAN, without spin–orbit coupling, and then the isotropic Eliashberg equations, with an assumed μ* of 0.13, the conventional value (arXiv:cond-mat/9604124), which we take at the phonons' root mean square energy", "program": "dft", "known_error": "In our tests on 39 superconductors it gave 0.3 to 5.5 times the measured transition temperature, and typically 1.3 times, on 20 its λ was typically 1.5 times the value inferred from experiment, and a few metals that hardly superconduct, or don't, got transitions of up to 12 K."}, "notes": ["The mesh of phonons stands for a supercell 11 Å wide. The electrons' smearing of 0.4 eV, with which the phonons were calculated, can hide a weak charge-density wave. For the sums over the Fermi surface, the phonons and their coupling were interpolated onto a much denser mesh.", "A transition temperature of zero means that none was found down to 0.1 K."], "caution": "Some of these results are doubtful; see the notes after them.", "values": {"electron_phonon_coupling_lambda": 0.11, "lambda_by_the_element_that_moves": {"Ti": 0.05, "Ge": 0.05}, "three_lowest_branches_share_of_lambda_percent": 15, "most_strongly_coupled_share_of_the_zone_that_gives_half_of_lambda_percent": 27, "superconducting_temperature_K": 0.0, "superconducting_temperature_at_other_mu_star_K": {"0.10": 0, "0.16": 0}, "superconducting_temperature_anisotropic_K": 0.0, "sommerfeld_coefficient_with_phonon_enhancement_mJ_per_K2_per_mol_of_formula_units": 0.96, "states_of_both_spins_at_fermi_level_per_eV_per_atom": 0.18, "plasma_energy_eV": 2.0, "root_mean_square_fermi_speed_1e6_m_per_s": 0.36, "coupling_weighted_logarithmic_mean_phonon_energy_meV": 22, "coupling_weighted_root_mean_square_phonon_energy_meV": 26, "lambda_times_mean_square_phonon_energy_meV2": 73, "phonon_energy_below_which_half_of_lambda_lies_meV": 24, "highest_phonon_energy_meV": 38}, "structure": {"cell": {"a": 6.689, "b": 3.732, "c": 5.108}, "sites": [["Ti", "4c", 0.1772, 0.25, 0.1341], ["Ge", "4c", 0.0503, 0.25, 0.6594]], "relaxed_in": "r²SCAN", "starting_structure": "a calculated one, made by putting other elements into a structure from the Materials Project or the Crystallography Open Database and relaxing it with the learned potential PET-OMat"}, "ground_state": {"method": "r²SCAN", "program": "dft", "energy_above_hull_meV_per_atom": 35, "magnetic_order": "none"}, "notes_on_the_results": {"notes": ["The density of states is averaged over much less than 0.1 eV, and a mean over that range differs from it.", "With an eighth of the points on the mesh for the Fermi surface, λ comes out within 1%. The full mesh's density of states is within 3% of the converged one. The phonons' own mesh wasn't refined. At q = (0, 0.5, 0), q = (0, 0.5, 0.5), q = (0.5, 0, 0), q = (0.5, 0, 0.5), q = (0.5, 0.5, 0) and q = (0.5, 0.5, 0.5) in the reciprocal axes of the cell that is given, where a distortion would double the primitive cell, the phonons are merely interpolated, so an instability there could be missed."]}, "run_times": {"this_property": ["r²SCAN single point, 2 runs (8 atoms): 6 s (72 k-points) and 22 s (700 k-points) on 4 vCPUs (Intel Xeon).", "r²SCAN relaxation (8 atoms, 144 k-points, 4 steps): 11 s on 4 vCPUs (Intel Xeon 6975P-C).", "r²SCAN relaxation (8 atoms, 280 k-points, 4 steps): 9 s on 16 vCPUs (AMD EPYC).", "r²SCAN DFPT electron–phonon coupling with its ground state, Boltzmann resistivity and Eliashberg equations (8 atoms, 324 k-points, 12-point q-mesh, 6,144-point fine k- and q-mesh): 39 min on 60 vCPUs (Intel Xeon).", "Together these used 39 vCPU-hours."]}}